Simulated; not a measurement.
{"formula": "CrBr3", "space_group": "R-3", "property": "the electronic and static permittivities, Born charges and optical vibrations at Γ", "method": {"name": "the dielectric response, starting from the crystal as relaxed in r²SCAN+D4", "program": "our DFT code", "run_in": "r²SCAN+D4, with HSE06's ε∞", "as_run": ["Our DFT code calculated the vibrations at Γ and the Born charges in r²SCAN+D4, from the forces and the Berry phases with atoms moved, for the relaxed crystal, in its magnetic order. Perturbation theory here doesn't take that functional with spin, so the electronic permittivity is HSE06's, on the same structure. In our tests HSE06's electronic permittivity was 5% below the measured one in MnO, and 7 to 25% below PBEsol+U's in four oxides."], "by_quantity": ["birefringence: HSE06, on the structure from r²SCAN+D4, of the electrons alone, at long wavelengths; in size", "electronic permittivity: HSE06, on the structure from r²SCAN+D4", "refractive index: HSE06, on the structure from r²SCAN+D4, of the electrons alone, at long wavelengths"], "in_general": "Perturbation theory gives the electronic permittivity and, except in most magnets, the Born charges. Where it can't take the ground state's functional, another stands in. Harmonic vibrations give the ions' part. Against measurements, r²SCAN's electronic permittivity was typically 5% off (HSE06's 2%), at worst 31% high or 66% low, and the top frequency 3%. Across 120 crystals, r²SCAN's static permittivity was typically 4% off below 20, and 21% above. Our DFT code gives the electrons' response and force constants. A repeat uses VASP. Our own scripts take slopes where runs give only forces or Berry phases, impose symmetry and sum rules, find the modes, and apply Gonze and Lee's formulas.", "caveats": ["It is sometimes given in P3, a subgroup of this structure's R-3."]}, "notes": ["Our DFT code calculated the vibrations at Γ and the Born charges in r²SCAN+D4, from the forces and the Berry phases with atoms moved, for the relaxed crystal, in its magnetic order. Perturbation theory here doesn't take that functional with spin, so the electronic permittivity is HSE06's, on the same structure. In our tests HSE06's electronic permittivity was 5% below the measured one in MnO, and 7 to 25% below PBEsol+U's in four oxides."], "structure": {"cell": {"a": 6.345, "c": 18.526}, "sites": [["Cr", "6c", 0, 0, 0.1665], ["Br", "18f", -0.0199, 0.3142, 0.0893]], "relaxed_in": "r²SCAN+D4", "starting_structure": "a measured one from the Crystallography Open Database"}, "values": {"electronic_permittivity": "4.39 (in HSE06, on the structure from r²SCAN+D4)", "static_permittivity": 5.6, "refractive_index": "2.094 (in HSE06, on the structure from r²SCAN+D4)", "birefringence": "0.28 (in HSE06, on the structure from r²SCAN+D4)", "lowest_optical_vibration_at_Γ_in_cm⁻¹": "73 (in r²SCAN+D4)", "highest_vibration_at_Γ_without_the_longitudinal_shift_in_cm⁻¹": "304 (in r²SCAN+D4)", "highest_vibration_at_Γ_with_the_longitudinal_shift_in_cm⁻¹": 313}, "notes_on_the_results": {"notes": ["Electronic permittivity ε∞, with the ions held: 4.77 in the plane of a and b and 3.62 along c, with a mean of 4.39. Well below the gap and above the vibrations, the mean gives a refractive index of 2.094, and the birefringence is 0.280, with the lower index for a field along c.", "Born charges in e, as means over directions: Cr +2.40 (principal values +1.32, +2.95 and +2.95), Br −0.80 (principal values −1.56, −0.75 and −0.09).", "Static permittivity, with the ions free and the cell held: 6.42 in the plane of a and b and 3.86 along c, with a mean of 5.56. Of the 1.18 that the ions add to the mean, 1.01 comes from the vibration at 252 cm⁻¹ (kinetic energy 78% Cr and 22% Br). The polar vibrations' mean frequency, weighted by what each adds and taken over inverse squares, is 241 cm⁻¹. That leaves out those under 156 cm⁻¹, which together add only 0.01.", "Optical vibrations at Γ, without the longitudinal shift, in cm⁻¹: 73 (×2), 84*, 105, 112* (×2), 121, 142 (×2), 149 (×2), 156* (×2), 181, 181*, 234, 252* (×2), 274 (×2), 304*. Those marked * are infrared-active. The lowest one's kinetic energy is 100% Br, and the highest one's 79% Cr and 21% Br. With the field that a long polar wave brings, the highest frequency in any direction is 313 cm⁻¹.", "For comparison, the crystal was relaxed again and calculated wholly in PBEsol, with a U of 2.8 eV on Cr, without dispersion forces. Its volume there is 2.6% larger. That gives a mean electronic permittivity of 5.03 and a static one of 5.86, with the lowest vibration at 65 cm⁻¹."]}, "run_times": {"this_calculation": ["Our DFT code, r²SCAN+D4 finite-difference Γ-point phonons with their ground state (8 atoms, 81 k-points, spin-polarised): 52 s on 16 vCPUs (AMD EPYC).", "Our DFT code, r²SCAN+D4 single point with Berry-phase polarisation (8 atoms, 5×5×5 k-mesh, spin-polarised): 27 s on 4 vCPUs (AMD EPYC).", "Our DFT code, r²SCAN+D4 single point with Berry-phase polarisation, 8 runs (8 atoms, 5×5×5 k-mesh, spin-polarised): 18 to 45 s each on 16 vCPUs, summing to 3.4 min.", "Our DFT code, HSE06 single point (8 atoms, 25 k-points, spin-polarised): 8 s on 16 vCPUs (AMD EPYC).", "Our DFT code, HSE06 DFPT permittivity and Born charges with their ground state (8 atoms, 25 k-points, 72-point k-mesh for the field's response in a reduced basis, 600-point k-mesh for the sum of the electric susceptibility, 2×2×2 k-mesh for the exact exchange in that response, spin-polarised): 25 min on 32 vCPUs (AMD EPYC).", "Our DFT code, PBEsol+U single point (8 atoms, 50 k-points, spin-polarised): 5 s on 4 vCPUs (AMD EPYC).", "Our DFT code, PBEsol+U relaxation (8 atoms, 50 k-points, spin-polarised, 6 steps): 7 s on 4 vCPUs (AMD EPYC).", "Our DFT code, PBEsol+U relaxation (8 atoms, 196 k-points, spin-polarised, 2 steps): 6 s on 16 vCPUs (AMD EPYC).", "Our DFT code, PBEsol+U single point with band energies (8 atoms, 196 k-points, bands at 66 k-points, spin-polarised): 13 s on 16 vCPUs (Intel Xeon).", "Our DFT code, PBEsol+U single point with band energies, 2 runs (8 atoms, 196 k-points, spin-polarised): 16 s (bands at 43 k-points) and 17 s (bands at 45 k-points) on 4 vCPUs (AMD EPYC).", "Our DFT code, PBEsol+U DFPT Γ-point phonons, permittivity and Born charges with their ground state (8 atoms, 81 k-points, 200-point k-mesh for the field's response in a reduced basis, 600-point k-mesh for the sum of the electric susceptibility, spin-polarised): 96 s on 16 vCPUs (AMD EPYC).", "Together these used 15 vCPU-hours."]}}